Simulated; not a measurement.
{"formula": "C12H8Br2CoN4", "space_group": "Pnnm", "property": "orbital make-up of the electronic states", "method": {"name": "r²SCAN+rVV10, with Löwdin's projections of the states", "program": "our DFT code", "known_error": "In our tests on 61 crystals, our DFT code and VASP agreed within 0.05 eV on a centre and 1 point on a share nine times in ten, but another choice of orbitals often changes a share by 10 to 60% of itself, and typically moves a centre by 0.1 eV, or by 0.3 for an early metal's d and 0.7 for a metal's p."}, "notes": ["Our DFT code projects the states on free atoms' orbitals, made orthogonal by Löwdin's method, and our own script averages over energy, so counts and shares are approximate.", "A shell's centre is the mean energy of the middle 80% of its filled states, over all its element's atoms, and its marks are the means around their 10% and 90% points. Its count includes its share of the bonds, so a formally empty shell has one too.", "Energies are from the valence-band top, and states are counted down to −12 eV. A shell may have gaps between its marks, so its centre is a mean and needn't be a level. Weight in a distant band can pull a mark far out, and the centre too.", "The shares of the highest filled and the lowest empty state are means over any states that are degenerate with them. Those within 0.3 eV can differ, since a flatter band nearby can outweigh that state.", "The rest of the states lies in shells that aren't named, such as most elements' outer s, or in no orbital, as between the atoms. Most metals' empty p shells aren't projected on, so their neighbours' counts and shares take in part of that weight.", "These states are calculated without spin–orbit coupling, which would split Br 4p.", "The remaining notes are on the crystal's structure and ground state.", "Without a U, the gap in r²SCAN+rVV10 of a compound with moments on an open d shell can be several times too narrow.", "r²SCAN+rVV10 can choose the wrong magnetic order, or give one to a crystal that really has none."], "caution": "Some of these results are doubtful; see the notes after them.", "structure": {"cell": {"a": 6.844, "b": 26.759, "c": 3.696}, "sites": [["Co", "2a", 0, 0, 0], ["C", "4g", 0.0601, 0.2003, 0], ["C", "4g", 0.009, 0.8878, 0], ["C", "4g", 0.0801, 0.839, 0], ["C", "4g", 0.282, 0.831, 0], ["C", "4g", 0.3195, 0.9201, 0], ["C", "4g", 0.4013, 0.8727, 0], ["N", "4g", 0.1843, 0.2296, 0], ["N", "4g", 0.1257, 0.9276, 0], ["H", "4g", 0.1461, 0.1048, 0], ["H", "4g", 0.3406, 0.7935, 0], ["H", "4g", 0.4104, 0.9532, 0], ["H", "4g", 0.4415, 0.1314, 0], ["Br", "4g", 0.2597, 0.529, 0]], "relaxed_in": "r²SCAN+rVV10", "starting_structure": "a measured one from the Crystallography Open Database"}, "values": {"filled_shells": {"Co 3d": {"electrons_per_atom": 7.3, "centre_eV": -2.02, "lower_mark_eV": -4.1, "upper_mark_eV": -0.1}, "C 2p": {"electrons_per_atom": 2.6, "centre_eV": -5.76, "lower_mark_eV": -9.9, "upper_mark_eV": -2.4}, "N 2p": {"electrons_per_atom": 3.4, "centre_eV": -4.38, "lower_mark_eV": -7.3, "upper_mark_eV": -2.5}, "H 1s": {"electrons_per_atom": 0.7, "centre_eV": -6.7, "lower_mark_eV": -10.2, "upper_mark_eV": -4.2}, "Br 4p": {"electrons_per_atom": 5.6, "centre_eV": -1.98, "lower_mark_eV": -3.8, "upper_mark_eV": -0.7}}, "shares_within_0.3_eV_of_the_valence_band_top_percent": {"Co 3d": 67, "Br 4p": 23, "N 2p": 4, "C 2p": 3, "the rest": 2}, "shares_within_0.3_eV_of_the_conduction_band_bottom_percent": {"Co 3d": 93, "Br 4p": 4, "C 2p": 1, "the rest": 2}, "shares_of_the_highest_filled_state_percent": {"Co 3d": 72, "Br 4p": 23, "C 2p": 4, "the rest": 1}, "shares_of_the_lowest_empty_state_percent": {"Co 3d": 93, "Br 4p": 5, "the rest": 2}, "other_spins_edge_below_the_valence_band_top_eV": 0.01, "other_spins_edge_above_the_conduction_band_bottom_eV": 0.42, "top_and_bottom_have_opposite_spins": false}, "ground_state": {"method": "r²SCAN+rVV10", "program": "our DFT code", "energy_above_hull_meV_per_atom": 286, "magnetic_order": "ferromagnetic", "kind_of_order_is_decided_in_this_method": false}, "notes_on_the_results": {"notes": ["What a shell has below the lowest energy that is counted, as in the 2s bands of N, O and F, is left out, so its count can be short. That limit may run through a band here, so the marks and centres of H 1s may depend on it.", "The remaining notes are on the crystal's structure and ground state.", "The crystal's relaxation moved far from the starting structure.", "Its volume ends 6% smaller than in the measured structure from which it began. The calculation leaves out thermal and zero-point expansion.", "An atom of Co has a shortest bond of 2.12 Å, against 2.33 in the starting structure.", "The magnetic order is undecided, since the lowest states are too close to rank with confidence."]}, "run_times": {"this_property": ["Our DFT code, r²SCAN+rVV10 single point with density of states (54 atoms, 84 k-points, 360-point k-mesh for the density of states, spin-polarised): 4.0 min on 16 vCPUs (AMD EPYC)."]}}